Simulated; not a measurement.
{"formula": "FeAl2", "space_group": "Cmcm", "property": "Bader charges", "method": {"name": "r²SCAN, with Bader's analysis of the density", "program": "our DFT code", "known_error": "In our tests on over 100 crystals, our DFT code's and VASP's mean charges of an element differed by 0.01 e in the median, and by about 0.3 e at most, in perchlorates, where our DFT code's match a calculation with all the electrons."}, "notes": ["A Bader charge is not an oxidation state: in a salt it's usually smaller, and in an alloy it also counts how the atoms share the space.", "Our own script averages the atoms' charges, and gives any maximum of the density on a bond between two like atoms of a non-metal or metalloid to those atoms.", "Electrons between the atoms, as in an electride, count as an atom's unless the density has a maximum there.", "The remaining notes are on the crystal's structure and ground state.", "r²SCAN puts the magnetic metals Cr, Fe and Co too low in energy beside many of their compounds, so one that has been made can seem unstable, most of all where that element is among its competing phases.", "r²SCAN can give a metal moments that are too large, or that the real one lacks, and can choose the wrong order."], "values": {"mean_charges_e": {"Fe": -2.09, "Al": 1.05}, "mean_basin_volumes_Å3": {"Fe": 20.8, "Al": 9.5}}, "structure": {"cell": {"a": 3.44, "b": 12.038, "c": 3.838}, "sites": [["Fe", "4c", 0, 0.0948, 0.25], ["Al", "4c", 0, 0.4281, 0.25], ["Al", "4c", 0, 0.7474, 0.25]], "relaxed_in": "r²SCAN", "starting_structure": "a calculated one from the Alexandria database"}, "ground_state": {"method": "r²SCAN", "program": "our DFT code", "energy_above_hull_meV_per_atom": 57, "magnetic_order": "ferromagnetic"}, "notes_on_the_results": {"notes": ["The remaining notes are on the crystal's structure and ground state.", "The crystal lies 57 meV per atom above another structure of this formula, one built by analogy with a form of RuAl₂, in space group I4/mmm."]}, "run_times": {"this_property": ["Our DFT code, r²SCAN single point with Bader charges (6 atoms, 1,120 k-points, spin-polarised): 83 s on 4 vCPUs (AMD EPYC)."]}}